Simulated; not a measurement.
{"formula": "CuZn2InSe4", "space_group": "I-42m", "property": "electronic permittivity and Born charges", "method": {"name": "HSE06 perturbation theory, with the ions held, on the structure from r²SCAN", "program": "dft", "known_error": "In our tests of HSE06 on 19 crystals without moments, the electronic permittivity was typically 2% from the measured one, and at worst 35% too low."}, "notes": ["The structure's stability wasn't tested in HSE06.", "The remaining notes are on the crystal's structure and ground state.", "r²SCAN puts Cu's and Ag's filled d levels too high, so such a compound's gap is typically 0.6 to 1.1 eV too narrow, and can close."], "caution": "Some of these results are doubtful; see the notes after them.", "structure": {"cell": {"a": 5.734, "c": 11.498}, "sites": [["Cu", "2a", 0, 0, 0], ["Zn", "4d", 0, 0.5, 0.25], ["In", "2b", 0, 0, 0.5], ["Se", "8i", 0.2356, 0.2356, 0.1284]], "relaxed_in": "r²SCAN", "starting_structure": "a calculated one from the Materials Project"}, "values": {"electronic_permittivity": null, "refractive_index": null, "principal_refractive_indices": null, "birefringence": null, "reflectance_below_the_gap": null, "electronic_polarisability_Å3_per_formula_unit": null, "electronic_permittivity_tensor": null, "born_charges_e": null}, "ground_state": {"method": "r²SCAN", "program": "dft", "energy_above_hull_meV_per_atom": 5, "magnetic_order": "none"}, "notes_on_the_results": {"notes": ["The numbers that follow are only as calculated, and are too unsure to count as results. The response to a field didn't converge with the k-points of our usual mesh, and no finer one was run.", "Electronic permittivity ε∞, with the ions held: 6.78 in the plane of a and b and 6.67 along c, with a mean of 6.74. Well below the gap and above the vibrations, the mean gives a refractive index of 2.596, and the birefringence is 0.020, with the lower index for a field along c.", "Born charges in e, as means over directions: Cu +0.94, Zn +2.09, In +2.82, Se −1.99 (principal values −2.28, −2.14 and −1.55).", "Where the gap without exact exchange is narrow or closed, as it is here, HSE06's electronic permittivity can be far off."]}, "run_times": {"this_property": ["HSE06 single point (8 atoms, 75 k-points): 34 s on 16 vCPUs (AMD EPYC).", "HSE06 DFPT permittivity and Born charges with their ground state (8 atoms, 75 k-points): 15 min on 16 vCPUs (AMD EPYC).", "Together these used 4.1 vCPU-hours."]}}